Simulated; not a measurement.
{"formula": "La7OsCl12", "space_group": "R-3", "property": "magnetic ground state among collinear orders", "method": {"name": "r²SCAN+rVV10", "program": "dft", "known_error": "On insulators without a U in our tests, it told rightly whether a magnet has a net moment or is an antiferromagnet in 124 of 135, missed measured ordered moments by 0.4 μB on average, and gave an order to 9 of 22 that really have none. Its competing phases and elements may have used any of our builds. Put on one zero, their energies agreed within 0.13 meV per atom in nine of ten, but about one magnetic run in fifty ended in another state."}, "notes": ["The moments are spins alone, and a site's is that within a sphere whose radius is about 0.4 of its atom's shortest bond.", "A label such as La1 counts that element's sites, in the structure's order.", "The values leave out spin–orbit coupling.", "The ground state's band edges weren't searched for again with spin–orbit coupling, so its gap with that may be too wide. The ground state's two gaps alone don't show whether spin–orbit coupling has inverted the bands."], "caution": "Some of these results are doubtful; see the notes after them.", "structure": {"cell": {"a": 14.954, "c": 9.96}, "sites": [["La", "3a", 0, 0, 0], ["La", "18f", 0.0333, 0.1662, 0.3351], ["Os", "3b", 0, 0, 0.5], ["Cl", "18f", 0.0266, 0.5727, 0.1625], ["Cl", "18f", 0.0392, 0.1797, 0.8479]], "relaxed_in": "r²SCAN+rVV10", "starting_structure": "a calculated one from the Alexandria database"}, "values": {"magnetic_order": "antiferromagnetic", "kind_of_order_is_decided_in_this_method": false, "net_moment_μB_per_formula_unit": 0.0, "site_moments_μB": {"La1": [0.15, -0.15], "La2": [0.12, -0.12], "Os": [0.06, -0.06]}, "list_of_orders": [{"order": "the ground state's order (spins opposed in 2/3 of the La1–La1 pairs at 9.27 Å)", "energy_meV_per_magnetic_atom": -0.4}, {"order": "parallel spins", "energy_meV_per_magnetic_atom": 0}, {"order": "spins opposed in all of the La1–La1 pairs at 9.27 Å", "energy_meV_per_magnetic_atom": 1.7}, {"order": "spins opposed in 1/3 of the La1–La1 pairs at 9.27 Å", "energy_meV_per_magnetic_atom": 1.8}]}, "ground_state": {"method": "r²SCAN+rVV10", "program": "dft", "energy_above_hull_meV_per_atom": 82}, "notes_on_the_results": {"notes": ["By their coarse meshes of k-points, the list's energies can be several meV off.", "The magnetic order is undecided, since the lowest states are too close to rank with confidence. One of them has a net moment of 2.0 μB per formula unit, and the values are for another. Spins are parallel out to 4.04 Å, and opposed in 2/3 of the La2–La2 pairs at 4.58 Å and in none at 5.62 Å. The pairs that Cl bridges at over 140° are La–Cl–La at 5.85 Å (170°), 2/3 opposed.", "This is the lowest state found from seven collinear starts. The list's distances and energies, per La, are from rougher runs with fewer k-points, on the structure relaxed from parallel spins. With the two compared states relaxed and with the full k-points, this state lies 2.7 meV per La below parallel spins. Most of the moment lies outside the spheres of the atoms that count as magnetic, so these energies aren't couplings between those atoms' spins. The list leaves out the state without moments, which lies at +15.0.", "In its magnetic order, a distortion shifts atoms by up to 0.01 Å, which is averaged out in the structure that is given.", "In r²SCAN+rVV10, a gap as narrow as this crystal's is often half the real one, or less."]}}